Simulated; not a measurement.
{"formula": "Pd8Sn2S", "space_group": "Immm", "property": "relaxed structure and formation energy", "method": {"name": "r²SCAN", "program": "dft", "known_error": "On alloys and other crystals with few anions or none in our tests, it missed measured formation enthalpies by 0.05 eV per atom and volumes by 1.5% on average. Its competing phases and elements may have used any of our builds. Put on one zero, their energies agreed within 0.13 meV per atom in nine of ten, but about one magnetic run in fifty ended in another state."}, "notes": ["A learned potential took the relaxation's first steps, and DFT finished it. No distortion of lower symmetry was looked for, except any that an order of spins or orbitals brings, so the crystal may be unstable against one.", "The values with spin–orbit coupling rest on a further run, with no atom moved. All the others leave it out.", "The hull is built from a list of measured and predicted phases of these elements, in the same method. Most of those were relaxed by a learned potential and then loosely by DFT, which in a few left the potential's cell as it was.", "In our tests the cohesive energies of 22 transition metals missed by 0.4 eV per atom on average, and a compound carries its elements' errors in proportion.", "The states at the Fermi level are averaged over about 0.1 eV.", "A label such as Pd1 counts that element's sites, in the structure's order.", "Our list of phases has no other structure of this formula, so none was compared."], "structure": {"cell": {"a": 4.554, "b": 5.681, "c": 13.662}, "sites": [["Pd", "4g", 0, 0.2441, 0], ["Pd", "4i", 0, 0, 0.1953], ["Pd", "8l", 0, 0.2458, 0.3694], ["Sn", "4j", 0.5, 0, 0.3197], ["S", "2b", 0, 0.5, 0.5]], "relaxed_in": "r²SCAN", "before_relaxation": {"source": "a calculated one from the Alexandria database", "space_group": "C2/m", "cell": {"a": 14.873, "b": 4.572, "c": 5.745, "beta": 111.96}, "sites": [["Pd", "4i", 0.1232, 0, 0.3912], ["Pd", "4i", 0.136, 0, 0.8938], ["Pd", "4i", 0.3045, 0, 0.7868], ["Pd", "4i", 0.4959, 0, 0.2402], ["Sn", "4i", 0.3192, 0, 0.3158], ["S", "2a", 0, 0, 0]]}}, "values": {"formation_energy_eV_per_atom": -0.397, "energy_above_hull_meV_per_atom": 59, "cohesive_energy_eV_per_atom": 4.24, "band_gap_eV": 0.0, "states_at_fermi_level_per_eV_per_atom": 0.31, "unenhanced_sommerfeld_coefficient_mJ_per_K2_per_mol_of_atoms": 0.73, "density_g_per_cm3": 10.53, "volume_Å3_per_atom": 16.07, "magnetic_order": "none", "formation_energy_with_spin_orbit_eV_per_atom": -0.391, "band_gap_with_spin_orbit_eV": 0.0, "states_at_fermi_level_with_spin_orbit_per_eV_per_atom": 0.31, "dimensions_of_bonding": 3, "is_polar": false, "nearest_neighbours_Å": {"Pd–S": 2.3, "Pd–Pd": 2.76, "Pd–Sn": 2.76}, "neighbours": {"Pd1": "2 S at 2.67 Å, 8 Pd at 2.77 to 3.01 Å and 2 Sn at 2.86 Å", "Pd2": "8 Pd (2 at 2.76, 4 at 2.84 and 2 at 3.01 Å) and 4 Sn (2 at 2.84 and 2 at 2.85 Å) [anticuboctahedron]", "Pd3": "1 S at 2.30 Å, 3 Sn (2 at 2.76 and 1 at 2.96 Å) and 7 Pd at 2.76 to 2.89 Å", "Sn": "12 Pd at 2.76 to 2.96 Å [anticuboctahedron]", "S": "8 Pd (4 at 2.30 and 4 at 2.67 Å) [distorted SPd₈ cube]"}, "lowest_mixture_of_other_formulas": [{"formula": "Pd3Sn", "space_group": "Pm-3m", "share_of_atoms": 0.727, "formation_energy_eV_per_atom": -0.5, "structure_is_from": "the Materials Project"}, {"formula": "Pd16S7", "space_group": "I-43m", "share_of_atoms": 0.232, "formation_energy_eV_per_atom": -0.315, "structure_is_from": "the Materials Project"}, {"formula": "PdS", "space_group": "P4_2/m", "share_of_atoms": 0.04, "formation_energy_eV_per_atom": -0.467, "structure_is_from": "the Materials Project"}], "energy_above_that_mixture_meV_per_atom": 59}, "notes_on_the_results": {"notes": ["The crystal's relaxation began in space group C2/m with 11 atoms in the primitive cell, and ended within 0.03 Å of the higher symmetry of space group Immm.", "The formation energy is relative to fcc Pd (ferromagnetic in r²SCAN, unlike the real metal; the moments lower that metal by about 10 meV per Pd atom), grey Sn and orthorhombic S₈.", "No lower state came from starting with parallel spins."]}, "run_times": {"relaxation_and_ground_state": ["The learned potential PET-MAD, first guess at the structure, which DFT may not use (11 atoms): 17 s on 4 vCPUs (AMD EPYC).", "r²SCAN single point, 2 runs (11 atoms): 10 s (200 k-points, light settings) and 19 s (48 k-points, spin-polarised) on 4 vCPUs.", "r²SCAN single point, 2 runs (11 atoms, 200 k-points, spin-polarised, light settings): 6 to 7 s each on 16 vCPUs (AMD EPYC).", "r²SCAN relaxation, 2 runs (11 atoms): 40 s (243 k-points, 9 steps) and 46 s (540 k-points, 6 steps) on 16 vCPUs (Intel Xeon).", "r²SCAN single point with band energies (11 atoms, 243 k-points, bands at 338 k-points): 26 s on 16 vCPUs (Intel Xeon).", "r²SCAN single point with density of states (11 atoms, 135 k-points, 1,080-point k-mesh for the density of states): 7 s on 16 vCPUs (AMD EPYC).", "r²SCAN+SOC single point with density of states (11 atoms, 135 k-points, 1,080-point k-mesh for the density of states): 42 s on 16 vCPUs (AMD EPYC).", "Together these used 49 vCPU-minutes."]}}